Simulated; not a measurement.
{"formula": "ZrS2", "space_group": "P2_1/m", "property": "band gap", "method": {"name": "HSE06, without phonons or spin–orbit coupling, but for the values that name the coupling", "program": "dft", "known_error": "In our tests on 150 semiconductors to which it gave 1 to 4 eV, HSE06 missed the measured gap by 0.3 eV on average, and was up to about 1 eV too narrow in ionic ones."}, "notes": ["HSE06's band edges were sought on its k-mesh, at points where the ground state's bands lie at or near their edges, and where its own levels pointed to a narrower gap. So a place that symmetry doesn't fix is usually taken from those bands, and is only rough.", "Coordinates of k are in the reciprocal axes of the conventional cell."], "structure": {"cell": {"a": 5.102, "b": 3.85, "c": 6.597, "beta": 107.95}, "sites": [["Zr", "2e", 0.1395, 0.25, 0.2739], ["S", "2e", 0.725, 0.25, 0.4319], ["S", "2e", 0.7326, 0.25, 0.9337]], "relaxed_in": "r²SCAN", "starting_structure": "a calculated one from the Alexandria database"}, "values": {"band_gap_eV": 1.84, "gap_type": "indirect", "valence_top_at": "Γ", "conduction_bottom_at": "zone-boundary point k = (0.5, 0, 0)", "least_direct_gap_eV": 2.1, "least_direct_gap_at": "near k = (0.46, 0, −0.04)", "band_gap_with_spin_orbit_eV": 1.84}, "measured": ["Measured on ZrS2 (P-3m1): band gap 1.82 eV.", "Measured on ZrS2 (C6, P-3m1): band gap 1.68 eV (indirect).", "Measured on ZrS2 (phase not stated): band gap 1.68 eV (indirect)."], "ground_state": {"method": "r²SCAN", "program": "dft", "energy_above_hull_meV_per_atom": 27, "band_gap_eV": 1.34, "magnetic_order": "none"}, "notes_on_the_results": {"notes": ["Spin–orbit coupling doesn't change the gap in r²SCAN on this structure, and so is taken not to change HSE06's.", "The remaining notes are on the crystal's structure and ground state.", "The crystal lies 27 meV per atom above another structure of this formula, one from the Materials Project in space group P-3m1."]}, "run_times": {"this_property": ["HSE06 single point with band energies (6 atoms, 120 k-points, bands at 5 k-points): 7 s on 16 vCPUs (AMD EPYC).", "r²SCAN+SOC single point with band energies (6 atoms, 72 k-points, with a search for the band edges over many further k-points): 5 s on 16 vCPUs (AMD EPYC).", "Together these used 3.2 vCPU-minutes.", "Of these, the runs added for a study of the band edges with spin–orbit coupling (methods run: r²SCAN+SOC) used 80 vCPU-seconds.", "A calculation may also rest on runs that weren't added for it."]}}